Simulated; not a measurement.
{"formula": "ZrCr2", "space_group": "Imma", "property": "the elastic constants, and the bulk, shear and Young's moduli, in a hybrid", "method": {"name": "small strains in a hybrid, starting from the crystal as relaxed in r²SCANh", "program": "dft", "run_in": "r²SCANh", "in_general": "The crystal is strained slightly along each independent direction, in the hybrid that relaxed it and its own magnetic order. Each cell's atoms are relaxed on a coarse k-mesh, and r²SCAN's change of stress on a fine one corrects for that, except in a magnetic or correlated insulator, or where a strain nearly closes r²SCAN's gap. The moduli are Hill's means at 0 K. The DFT code relaxes the crystal and each strained cell's atoms, and gives the stresses. Our own scripts combine them and fit the constants.", "caveats": ["Those differ slightly, which adds to the error of any difference between the runs, and can by itself fail a check."]}, "caution": "Some of these results are doubtful; see the notes after them.", "values": {"bulk_modulus_in_GPa": null, "shear_modulus_in_GPa": null, "Young's_modulus_in_GPa": null}, "structure": {"cell": {"a": 5.448, "b": 5.519, "c": 7.083}, "sites": [["Zr", "4e", 0, 0.25, 0.6265], ["Cr", "4a", 0, 0, 0], ["Cr", "4c", 0.25, 0.25, 0.25]], "relaxed_in": "r²SCANh", "starting_structure": "a measured one from the Crystallography Open Database"}, "notes_on_the_results": {"notes": ["There are no reliable elastic constants in r²SCANh. A strained cell lies 1.2 meV per atom lower than it would if its stress were linear in the strain, so the stresses give no reliable elastic constants. That can happen where a strain lets an open shell's orbitals or spins settle into another state, or where the crystal is near an instability.", "A linear fit to the stresses all the same gives, in GPa, C₁₁ = 172, C₁₂ = 66.1, C₁₃ = 55.1, C₂₂ = 146, C₂₃ = 31.4, C₃₃ = 151, C₄₄ = 35.2, C₅₅ = 27.2, C₆₆ = 40.1 (atoms relaxed under strains of about 2%, x along a and y in the plane of a and b). Hill's mean of those gives a bulk modulus of 85.0 GPa and a shear modulus of 40.2 GPa. These numbers may be far off, and don't count as results."]}, "run_times": {"this_calculation": ["r²SCAN relaxation in a fixed cell for the elastic constants, 7 runs (6 atoms, 13×13×13 k-mesh, spin-polarised, 3 steps): 1.7 to 3.3 min each on 16 vCPUs, summing to 18 min.", "r²SCANh relaxation in a fixed cell for the elastic constants, 7 runs (6 atoms, 5×5×5 k-mesh, spin-polarised): from 4.5 min (4 steps) to 7.1 min (6 steps) on 16 vCPUs, summing to 38 min.", "r²SCAN single point for the elastic constants, 13 runs (6 atoms, spin-polarised): from 8 s (5×5×5 k-mesh) to 28 s (6×6×6 k-mesh) on 4 vCPUs, summing to 2.8 min.", "r²SCAN single point for the elastic constants, 7 runs (6 atoms, 13×13×13 k-mesh, spin-polarised): 35 s to 2.3 min each on 16 vCPUs, summing to 9.2 min.", "r²SCANh single point for the elastic constants, 6 runs (6 atoms, 6×6×6 k-mesh, spin-polarised): 2.6 to 5.2 min each on 16 vCPUs, summing to 24 min.", "Together these used 24 vCPU-hours."]}}